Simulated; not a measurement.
{"formula": "C4H3KO4", "space_group": "Pbcm", "property": "refractive index and optical absorption", "method": {"name": "r²SCAN+rVV10 by independent particles, moved to HSE06's gap, without excitons, local fields, phonons or spin–orbit coupling", "program": "dft", "known_error": "In our tests on 54 crystals with direct gaps over 1.2 eV, it missed the refractive index measured below the gap by 3% on average, while Abbe numbers were about a quarter too high, and absorption near the edge was often only half the measured."}, "notes": ["Local fields, which are strong in a molecule or a molecular ion, would lower the index most along its bonds, and can halve the birefringence, though they hardly changed a carbonate's.", "Coordinates of k are in the reciprocal axes of the conventional cell.", "The remaining notes are on the crystal's structure and ground state.", "The gap in r²SCAN+rVV10 is typically 20 to 30% too narrow, by our tests."], "structure": {"cell": {"a": 4.429, "b": 7.643, "c": 15.886}, "sites": [["K", "4c", 0.2408, 0.25, 0], ["H", "4d", 0.0002, 0.7077, 0.25], ["H", "8e", 0.4145, 0.5697, 0.6765], ["C", "8e", 0.2177, 0.6027, 0.1474], ["C", "8e", 0.4155, 0.5088, 0.2079], ["O", "8e", 0.0079, 0.7058, 0.1746], ["O", "8e", 0.2643, 0.5802, 0.0711]], "relaxed_in": "r²SCAN+rVV10", "starting_structure": "a measured one from the Crystallography Open Database"}, "values": {"refractive_index_at_long_wavelengths": 1.63, "electronic_permittivity": 2.67, "refractive_index_at_589_nm": 1.66, "refractive_index_at_589_nm_by_polarisation": {"along a": 1.55, "along b": 1.51, "along c": 1.89}, "birefringence_at_long_wavelengths": 0.339, "birefringence_at_589_nm": 0.379, "abbe_number": 31, "onset_of_direct_absorption_at_1_per_μm_eV": 4.87, "onset_above_band_gap_eV": 0.15, "onset_of_direct_absorption_at_10_per_μm_eV": 5.3, "direct_absorption_at_589_nm_per_μm": 0, "efficiency_of_an_ideal_solar_cell_0.5_μm_thick_by_direct_absorption_percent": 0.0}, "ground_state": {"method": "r²SCAN+rVV10", "program": "dft", "energy_above_hull_meV_per_atom": 183, "magnetic_order": "none"}, "notes_on_the_results": {"notes": ["Every transition is moved up by 1.36 eV, which makes the least direct gap 4.80 eV, as in HSE06. The band gap in HSE06 is 4.72 eV, and without phonons nothing is absorbed between the two.", "The transition across r²SCAN+rVV10's least direct gap, at a point near k = (0.06, 0, 0), is forbidden or nearly so: its Kane energy 2|p|²/m is under 0.01 eV. The first transition at that point whose mean Kane energy is 1 eV or more lies 0.67 eV higher.", "Some polarisation reaches 1 per μm at 4.86 eV, and at 5.13 eV all of them do, a spread of 0.28 eV. By axis, it is first reached at 5.03 eV along a, 5.13 eV along b and 4.86 eV along c.", "Up to 12 eV, the mean ε₂, smoothed, has peaks of 6.7 at 5.7 eV, 1.9 at 9.1 eV and 1.2 at 11.1 eV.", "The onsets share the error of HSE06's gap. In our tests on crystals other than halides to which it gave 4 to 6 eV, HSE06 missed 14 measured band gaps by 0.4 eV on average, nearly always too narrow, and 28 edges of absorption by as much, either way."]}, "run_times": {"this_property": ["HSE06 single point with band energies (48 atoms, 18 k-points, bands at 7 k-points): 45 s on 16 vCPUs (AMD EPYC).", "r²SCAN+rVV10 single point with independent-particle optics, 2 runs (48 atoms, 30 k-points): 26 s (1 k-point for the optics, 70 empty bands) and 3.9 min (125 empty bands) on 16 vCPUs (AMD EPYC).", "Together these used 81 vCPU-minutes."]}}